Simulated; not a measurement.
{"subject": "Diffusion of one Re adatom on Au(100)", "series": ["Adatoms on Au(100), in which the adatom changes", "Re adatoms on metals' fcc (100) faces, in which the substrate's metal changes"], "substrate": "The cell has Au₈₀ and one adatom, in 11.60 × 11.60 Å at 90°, and is 23.7 Å high. It was cut from the fcc crystal (a = 4.101 Å in r²SCAN+rVV10), with close-packed rows along x, and its lowest 32 atoms are held. The clean slab was relaxed in each semilocal method, also from one random shake, which found nothing lower by over 0.02 eV. No other reconstruction was tried, whatever the real face does.", "method": {"r²SCAN+rVV10": "Plane-wave PAW in the DFT code, with a cutoff of 450 eV (the middle of a smooth one), 3 × 3 k-points centred on Γ, Gaussian smearing of 0.15 eV extrapolated to zero, and a dipole correction. Spin is collinear, with a free moment. Each site and saddle is converged to 0.03 eV/Å on DFT's own forces, and each saddle's DFT curvature along its path is negative or nearly zero, unless a doubt says otherwise. Forces had an SCF tolerance of 1e-6 eV an atom, which is looser than the default. Each energy had the default, and the program's search for lower electronic states.", "PBEsol": "Converged in the same way at its own lattice constant (-0.4%), with a cutoff of 420 eV. Its points began at r²SCAN+rVV10's, and it had no search of its own for other sites or paths.", "RPBE": "Converged in the same way at its own lattice constant (+2.4%), with a cutoff of 420 eV. Its points began at r²SCAN+rVV10's, and it had no search of its own for other sites or paths.", "search": "The learned potential PET-MAD-S v1.6.0 and then PET-OMAD-S v1.0.0 and then PET-OMat-S v1.0.0, corrected to this case's 31 r²SCAN+rVV10 points, proposed the structures. From 5 unlike places it found 1 site and traced 1 path between sites, and 2 exchanges with one surface atom, of which DFT followed the lowest if it came within about 0.6 eV of the hops. Every energy here is DFT's, but which sites a saddle joins, and the stability of each point in other directions, rest on that corrected potential.", "left_out": "The energies have no zero-point or thermal part, and no spin–orbit coupling. The cell is neutral, and the surface has no defects but those named."}, "known_errors": ["Against 87 measured barriers on flat faces, mostly of metals, r²SCAN+rVV10's median error is 26% (0.08 eV), more often too high than too low, which misses our mark of 20%. Between cases that share an adatom or a substrate and differ by over 0.1 eV, it has the right order in 169 of 186 pairs, with a mean error of 47% of the mean difference. The measurements have errors too, and those of different laboratories sometimes differ severalfold. On the 67 that all three have, the median errors are 25% in r²SCAN+rVV10, 26% in PBEsol and 19% in RPBE.", "Against 26 measured adsorption energies of metal atoms, nearly all on metals, r²SCAN+rVV10's median error is 26% (0.53 eV; always guessing the measured median gives 15%), and it binds too strongly in 21. That misses our mark of 10%.", "A harder search from other starts, begun on another potential, was made for 24 random cases of this sort. It changed none of 31 barriers by over 0.03 eV, and 2 more had a value in only one of the searches. Rearranged structures are only met by chance, and it met one over 0.1 eV below the usual search's lowest in 1 of those cases. In one its lowest site was 1.6 eV (20%) higher.", "In 15 random cases on flat metals, two more layers with a finer k-mesh and more vacuum changed barriers by a mean of 0.01 eV (2% of their mean size) and at most 0.03 eV, and adsorption energies by a mean of 0.04 eV (1% or less of their mean size) and at most 0.14 eV. In 1 case the larger cell gave no barrier. In one more the two cells' lowest sites were unlike structures, 2.8 eV apart.", "In 11 random cases on flat metals, a wider cell changed barriers by a mean of 0.01 eV (3% of their mean size) and at most 0.07 eV, and adsorption energies by a mean of 0.04 eV (1% of their mean size) and at most 0.11 eV. In one more the two cells' lowest sites were unlike structures, 1.1 eV apart."], "meanings": "An adsorption energy is from the clean slab and the free atom, and is negative where the atom binds. A barrier for hopping is the highest saddle on the lowest route that was found from the adatom's lowest site to a copy of it, less that site's energy. A structure counts as rearranged, and not as a site, if an atom of the slab has left its place, or if the adatom lies over 2 Å below where it would touch the slab from above (by covalent radii). In an exchange the adatom takes a surface atom's place, and that atom becomes the adatom. Its barrier also counts from the lowest site.", "doubts": ["Some of these results are doubtful; see the notes after them."], "energies_eV": {"barrier for hopping, in the easiest direction": {"r²SCAN+rVV10": 1.072, "PBEsol": 1.405, "RPBE": 1.09}, "barrier for exchange with a surface atom": {"r²SCAN+rVV10": 0.07, "PBEsol": 0.062, "RPBE": 0.008}, "adsorption energy": {"r²SCAN+rVV10": -3.913, "PBEsol": -4.319, "RPBE": -3.036}, "adsorption energy in the rearranged structure": {"r²SCAN+rVV10": -4.541}}, "agreement_between_methods": ["The barrier for hopping spans 0.333 eV among these 3 methods, or 28% of their mean size.", "The adsorption energy spans 1.283 eV among these 3 methods, or 34% of their mean size.", "Of the easiest hop and exchange, exchange is lower in r²SCAN+rVV10, PBEsol and RPBE.", "They agree on the sign of each energy that more than one of them gives."], "routes_in_r²SCAN+rVV10": {"barrier for hopping, in the easiest direction": "Routes of this height span the whole plane. On the corrected potential one of them has 1 move, of 2.9 Å, and advances by (0.0, -2.9) Å.", "barrier for exchange with a surface atom": "On the corrected potential the Au atom that is pushed out ends 3.9 Å from where the adatom was."}, "sites_and_saddles_in_r²SCAN+rVV10": {"lowest site": {"place": "a fourfold hollow", "nearest_neighbours_A": "3 Au at 2.60, 1 Au at 2.61, 1 Au at 3.05", "height_over_the_clean_slab's_outermost_atom_A": 1.23, "most_displaced_atom_of_the_slab": "Au, by 0.32 Å", "adatom's_Bader_charge_e": 0.6, "adatom's_Hirshfeld_moment_muB": 3.29, "cell's_moment_muB": 3.66, "change_in_the_work_function_eV": -0.11, "atoms_around_the_adatom_A": "Re 0.00 0.00 0.00; Au 1.66 1.66 -1.12; Au -1.67 1.66 -1.12; Au 1.66 -1.67 -1.12; Au -1.66 -1.66 -1.12; Au 0.00 0.00 -3.05"}, "saddle of the hop": {"energy_over_the_lowest_site_eV": 1.072, "place": "a bridge", "nearest_neighbours_A": "2 Au at 2.57", "height_over_the_clean_slab's_outermost_atom_A": 1.98, "most_displaced_atom_of_the_slab": "Au, by 0.24 Å", "adatom's_Bader_charge_e": 0.51, "adatom's_Hirshfeld_moment_muB": 4.47, "cell's_moment_muB": 5.02, "change_in_the_work_function_eV": -0.38, "adatom's_rough_share_of_the_motion_along_the_path": 0.88, "atoms_around_the_adatom_A": "Re 0.00 0.00 0.00; Au 1.69 0.00 -1.94; Au -1.69 0.00 -1.94; Au -1.45 2.89 -1.95; Au -1.45 -2.89 -1.95; Au 1.45 2.89 -1.95; Au 1.45 -2.89 -1.95"}, "saddle of the exchange": {"energy_over_the_lowest_site_eV": 0.07, "nearest_neighbours_A": "1 Au at 2.57, 2 Au at 2.58, 1 Au at 2.67, 1 Au at 2.87", "height_over_the_clean_slab's_outermost_atom_A": 1.02, "most_displaced_atom_of_the_slab": "Au, by 0.98 Å, with its neighbours 1 Re at 2.57, 2 Au at 2.67, 1 Au at 2.85 Å", "adatom's_Bader_charge_e": 0.64, "adatom's_Hirshfeld_moment_muB": 3.2, "cell's_moment_muB": 3.6, "change_in_the_work_function_eV": -0.05, "adatom's_rough_share_of_the_motion_along_the_path": 0.23, "atoms_around_the_adatom_A": "Re 0.00 0.00 0.00; Au -1.79 -1.79 -0.45; Au 1.87 -1.50 -0.95; Au -1.50 1.87 -0.95; Au 1.77 1.77 -0.94; Au 0.17 0.17 -2.86; Au 0.21 -2.67 -2.99; Au -2.67 0.21 -2.99"}, "end of the exchange": {"nearest_neighbours_A": "1 Au at 2.62, 1 Au at 2.76, 2 Au at 2.77, 3 Au at 2.79, 2 Au at 3.05", "height_over_the_clean_slab's_outermost_atom_A": -0.15, "most_displaced_atom_of_the_slab": "Au, by 2.47 Å, with its neighbours 1 Re at 2.62, 2 Au at 2.72, 1 Au at 2.78 Å", "place": "in the place of the atom that it pushed out", "adatom's_Bader_charge_e": 0.76, "adatom's_Hirshfeld_moment_muB": 2.7, "cell's_moment_muB": 3.32, "change_in_the_work_function_eV": -0.08, "atoms_around_the_adatom_A": "Re 0.00 0.00 0.00; Au -1.38 1.38 1.74; Au 1.39 -1.39 -1.93; Au -0.06 -2.76 0.18; Au 2.76 0.06 0.18; Au -1.49 1.49 -1.82; Au 1.39 1.52 -1.89; Au -1.52 -1.39 -1.89; Au -3.04 -0.12 0.20; Au 0.12 3.04 0.20; Au -0.06 0.06 -3.96; Au 2.83 -2.83 0.16; Au 2.93 2.97 0.17; Au -2.97 -2.93 0.17"}}, "clean_surface": {"work_function_eV": {"r²SCAN+rVV10": 5.12, "PBEsol": 5.16, "RPBE": 4.89}, "top_layer's_d_band_centre_from_the_Fermi_level_eV": {"r²SCAN+rVV10": {"Au": -3.55}}}, "free_atom": {"moment_muB": {"r²SCAN+rVV10": 5.0, "PBEsol": 5.0, "RPBE": 5.0}}, "notes_on_the_results": {"doubts": ["The search met a structure in which the atom has gone beneath the surface, or displaced or reacted with its atoms, and which is 0.63 eV lower in r²SCAN+rVV10. So any barriers are those of a metastable adatom. In r²SCAN+rVV10 that structure is the exchange's end.", "In r²SCAN+rVV10 a path between sites that is lower than the hop leads down into a rearranged structure, on the corrected potential. It wasn't counted as a hop, so the atom may well sink or react before it hops, and no rates are given."]}, "run_times": ["r²SCAN+rVV10 relaxation of a bulk metal in the DFT code (1 atoms): 8 s on 8 vCPUs (AMD EPYC).", "r²SCAN+rVV10 relaxation of a clean slab (80 atoms): 464 s on 16 vCPUs (AMD EPYC).", "search for sites and paths on the learned potential PET-MAD-S v1.6.0 (81 atoms): 358 s on 8 vCPUs (AMD EPYC).", "r²SCAN+rVV10 single points that steer the search in the DFT code, 4 runs (81 atoms): 17 to 20 s each on one H100.", "search for sites and paths on the learned potential PET-OMAD-S v1.0.0, corrected to the DFT points so far, 3 runs (81 atoms): 158 to 251 s each on 8 vCPUs (AMD EPYC, Intel Xeon).", "r²SCAN+rVV10 points that settle a minimum, and its search for lower states, in the DFT code, 3 runs (81 atoms): 42 to 49 s each on one H100.", "r²SCAN+rVV10 points that settle a saddle, and its search for lower states, in the DFT code, 3 runs (81 atoms): 43 to 92 s each on one H100.", "search for sites and paths on the learned potential PET-OMat-S v1.0.0, corrected to the DFT points so far (81 atoms): 118 s on 8 vCPUs (Intel Xeon).", "r²SCAN+rVV10 single point of a clean slab, with the search for lower states, in the DFT code (80 atoms): 709 s on 16 vCPUs (Intel Xeon).", "r²SCAN+rVV10 states of a free atom in the DFT code (1 atoms): 34 s on 8 vCPUs (AMD EPYC).", "r²SCAN+rVV10 single points for the adatom's vibrations in the DFT code, 2 runs (81 atoms): 45 to 50 s each on one H100.", "PBEsol relaxation of a bulk metal in the DFT code (1 atoms): 7 s on 8 vCPUs (AMD EPYC).", "PBEsol relaxation of a clean slab, 2 runs (80 atoms): 29 to 380 s each on 16 vCPUs (AMD EPYC, Intel Xeon).", "PBEsol single point of a clean slab, with the search for lower states, in the DFT code (80 atoms): 315 s on 16 vCPUs (Intel Xeon).", "PBEsol states of a free atom in the DFT code (1 atoms): 11 s on 8 vCPUs (AMD EPYC).", "PBEsol points that settle a minimum, and its search for lower states, in the DFT code (81 atoms): 39 s on one H100.", "PBEsol points that settle a saddle, and its search for lower states, in the DFT code, 2 runs (81 atoms): 43 to 49 s each on one H100.", "RPBE relaxation of a bulk metal in the DFT code (1 atoms): 7 s on 8 vCPUs (AMD EPYC).", "RPBE relaxation of a clean slab, 2 runs (80 atoms): 28 to 1,158 s each on 16 vCPUs (AMD EPYC, Intel Xeon).", "RPBE single point of a clean slab, with the search for lower states, in the DFT code (80 atoms): 595 s on 16 vCPUs (Intel Xeon).", "RPBE states of a free atom in the DFT code (1 atoms): 10 s on 8 vCPUs (AMD EPYC).", "RPBE points that settle a minimum, and its search for lower states, in the DFT code (81 atoms): 41 s on one H100.", "RPBE points that settle a saddle, and its search for lower states, in the DFT code, 2 runs (81 atoms): 47 to 54 s each on one H100."]}